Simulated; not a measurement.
{"series": "WS₂ on MoS₂, parallel", "what_changes": "the density of added electrons", "about": "These values are gathered from the members' own records, and the series may have further members that aren't given here. A pair of members is compared in the methods that have both. The methods disagree on it if two put it in opposite orders, each by more than any stated margin, and it's otherwise too close to tell if one is within that margin. Signs are counted likewise. A percentage is null where the mean size is within the margin. Agreement between methods doesn't show that they're right.", "quantities": [{"quantity": "the potential's step in the first hollow (AbA BcB), in mV", "methods_and_checks": ["Plane-wave PAW DFT in VASP, for free-standing layers with static nuclei, each in its method's own structure. Each layer's type of structure is assumed, and it may never have been made in that form. A stacking's letters are its planes' sites from the bottom, with capitals for the anions and a space between layers. A step is the electrostatic potential in the vacuum above less that below. With carriers, r²SCAN+rVV10's steps are 38% off those measured in bilayers over one gate, and mostly too high. The atoms are held."], "members": [{"member": "−3×10¹³ electrons/cm²", "r²SCAN+rVV10": 50.3, "LDA": -2.2}, {"member": "−1×10¹³ electrons/cm²", "r²SCAN+rVV10": 5.9, "LDA": -26.3}, {"member": "−0.3×10¹³ electrons/cm²", "r²SCAN+rVV10": -13.4, "LDA": -35.7}, {"member": "0×10¹³ electrons/cm²", "r²SCAN+rVV10": -22.4, "LDA": -39.9}, {"member": "+0.3×10¹³ electrons/cm²", "r²SCAN+rVV10": 8.0, "LDA": -24.9}, {"member": "+1×10¹³ electrons/cm²", "r²SCAN+rVV10": 78.8, "LDA": 6.7}, {"member": "+3×10¹³ electrons/cm²", "r²SCAN+rVV10": 260.6, "LDA": 78.3}], "agreement": {"margin": 0.5, "all methods": {"on_each_member's_sign": {"agree": 4}, "on_each_pair's_order": {"agree": 20}}, "LDA against r²SCAN+rVV10": {"on_each_member's_sign": {"agree": 4}, "on_each_pair's_order": {"agree": 21, "disagree": 0}, "mean_difference": -58.8, "mean_absolute_difference_as_percent_of_the_mean_size": 93.7, "mean_absolute_difference_in_changes_between_members_as_percent_of_their_mean_size": 57.0}}}, {"quantity": "the potential's step in the second hollow (AbA CaC), in mV", "methods_and_checks": ["Plane-wave PAW DFT in VASP, for free-standing layers with static nuclei, each in its method's own structure. Each layer's type of structure is assumed, and it may never have been made in that form. A stacking's letters are its planes' sites from the bottom, with capitals for the anions and a space between layers. A step is the electrostatic potential in the vacuum above less that below. With carriers, r²SCAN+rVV10's steps are 38% off those measured in bilayers over one gate, and mostly too high. The atoms are held."], "members": [{"member": "−3×10¹³ electrons/cm²", "r²SCAN+rVV10": 124.1, "LDA": 131.9}, {"member": "−1×10¹³ electrons/cm²", "r²SCAN+rVV10": 100.6, "LDA": 127.5}, {"member": "−0.3×10¹³ electrons/cm²", "r²SCAN+rVV10": 90.2, "LDA": 125.7}, {"member": "0×10¹³ electrons/cm²", "r²SCAN+rVV10": 85.3, "LDA": 124.9}, {"member": "+0.3×10¹³ electrons/cm²", "r²SCAN+rVV10": 115.5, "LDA": 131.3}, {"member": "+1×10¹³ electrons/cm²", "r²SCAN+rVV10": 185.7, "LDA": 144.0}, {"member": "+3×10¹³ electrons/cm²", "r²SCAN+rVV10": 320.6, "LDA": 169.9}], "agreement": {"margin": 0.5, "all methods": {"on_each_member's_sign": {"agree": 7, "disagree": 0}, "on_each_pair's_order": {"agree": 20, "disagree": 0}}, "LDA against r²SCAN+rVV10": {"on_each_member's_sign": {"agree": 7, "disagree": 0}, "on_each_pair's_order": {"agree": 21, "disagree": 0}, "mean_difference": -9.54, "mean_absolute_difference_as_percent_of_the_mean_size": 31.1, "mean_absolute_difference_in_changes_between_members_as_percent_of_their_mean_size": 80.9}}}, {"quantity": "the energy of the second hollow (AbA CaC) over the first hollow (AbA BcB), in meV per cell", "methods_and_checks": ["Plane-wave PAW DFT in VASP, for free-standing layers with static nuclei, each in its method's own structure. Each layer's type of structure is assumed, and it may never have been made in that form. A stacking's letters are its planes' sites from the bottom, with capitals for the anions and a space between layers. A step is the electrostatic potential in the vacuum above less that below. With carriers, r²SCAN+rVV10's steps are 38% off those measured in bilayers over one gate, and mostly too high. The atoms are held."], "members": [{"member": "−3×10¹³ electrons/cm²", "r²SCAN+rVV10": -0.67, "LDA": -1.42}, {"member": "−1×10¹³ electrons/cm²", "r²SCAN+rVV10": -0.82, "LDA": -1.5}, {"member": "−0.3×10¹³ electrons/cm²", "r²SCAN+rVV10": -0.88, "LDA": -1.53}, {"member": "0×10¹³ electrons/cm²", "r²SCAN+rVV10": -0.91, "LDA": -1.54}, {"member": "+0.3×10¹³ electrons/cm²", "r²SCAN+rVV10": -0.78, "LDA": -1.41}, {"member": "+1×10¹³ electrons/cm²", "r²SCAN+rVV10": -0.47, "LDA": -1.14}, {"member": "+3×10¹³ electrons/cm²", "r²SCAN+rVV10": 0.22, "LDA": -0.54}], "agreement": {"margin": 0.05, "all methods": {"on_each_member's_sign": {"agree": 6}, "on_each_pair's_order": {"agree": 16, "disagree": 0, "too_close_to_tell": 5}}, "LDA against r²SCAN+rVV10": {"on_each_member's_sign": {"agree": 6}, "on_each_pair's_order": {"agree": 16, "disagree": 0, "too_close_to_tell": 5}, "mean_difference": -0.681, "mean_absolute_difference_as_percent_of_the_mean_size": 100.4, "mean_absolute_difference_in_changes_between_members_as_percent_of_their_mean_size": 15.1}}}, {"quantity": "the energy of the bridge over the first hollow (AbA BcB), in meV per cell"}]}